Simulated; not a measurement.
{"formula": "AgGaGeO4", "space_group": "I-4", "property": "effective masses", "method": {"name": "r²SCAN without spin–orbit coupling or phonons, as the bare bands' conductivity masses, averaged over each edge's carriers at 300 K", "program": "The DFT code and BoltzTraP2 26.3.1"}, "notes": ["A carrier's mass is the harmonic mean over directions.", "The distance to the next band is the least at one k-point, among the states within 0.1 eV of the edge.", "Coordinates of k are in the reciprocal axes of the conventional cell.", "The remaining notes are on the crystal's structure and ground state.", "r²SCAN puts Cu's and Ag's filled d levels too high, so such a compound's gap is typically 0.8 to 1.5 eV too narrow, and can close."], "caution": "Some of these results are doubtful; see the notes after them.", "values": {"electron_mass_mₑ": 0.35, "electron_density_of_states_mass_mₑ": 0.34, "effective_density_of_conduction_states_at_300_K_per_cm3": 5e+18, "conduction_bottom_at": "Γ", "distance_to_the_next_conduction_band_eV": "over 5", "hole_mass_mₑ": 4.2, "hole_masses_by_direction_mₑ": {"in the ab plane": 3.2, "along c": 12}, "hole_density_of_states_mass_mₑ": 13, "effective_density_of_valence_states_at_300_K_per_cm3": 1.2e+21, "valence_top_at": "near k = (0.1, 0.64, 0)", "distance_to_the_next_valence_band_eV": 0.57}, "structure": {"cell": {"a": 5.148, "c": 7.786}, "sites": [["Ag", "2a", 0, 0, 0], ["Ga", "2b", 0, 0, 0.5], ["Ge", "2c", 0, 0.5, 0.25], ["O", "8g", 0.1525, 0.2603, 0.3738]], "relaxed_in": "r²SCAN", "starting_structure": "a calculated one from the Alexandria database"}, "ground_state": {"method": "r²SCAN", "program": "dft", "energy_above_hull_meV_per_atom": 67, "magnetic_order": "none"}, "notes_on_the_results": {"notes": ["Electrons, whose edge lies at Γ: 0.35 mₑ in all directions. Their density-of-states mass, with all bands and valleys, is 0.34 mₑ. At the edge's own wavevector, the next band lies 5.28 eV higher. Among the states within 0.1 eV of the edge, that vertical distance falls to about 5.16 eV.", "The gap of these bands, 1.62 eV, is well under HSE06's with spin–orbit coupling, 2.86, so their edges may be other states than the real ones, or have other shapes."], "on_the_method": {"known_error": "We have no test on bands as narrow as its holes', whose masses depend strongly on the functional, and whose real carriers often hop as small polarons."}}, "run_times": {"this_property": ["r²SCAN single point with band energies, 5 runs (7 atoms, 5×5×5 k-mesh): from 8 s (bands at 1 k-point) to 24 s (bands at 296 k-points) on 4 vCPUs (AMD EPYC), summing to 65 s.", "r²SCAN single point with band energies, 2 runs (7 atoms, 5×5×5 k-mesh, bands at 320 k-points): 6 to 8 s each on 16 vCPUs (AMD EPYC).", "BoltzTraP2, band interpolation and Boltzmann transport (7 atoms, 2 bands, 442 irreducible k-points): 23 s on 4 vCPUs (AMD EPYC).", "Together these used 9.6 vCPU-minutes."]}}